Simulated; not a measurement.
{"property": "capture of carriers at a defect's level", "host": "wurtzite ZnO", "formula": "ZnO", "space_group": "P6_3mc", "defect": "Cu on a site of Zn next to Li on a site of Zn", "symbol": "Cu_Zn–Li_Zn", "level": "(0/-1)", "series": ["Capture at the levels of Cu_Zn–Li_Zn in wurtzite ZnO", "Capture at the (0/-1) level of Cu_Zn in wurtzite ZnO, alone and with a neighbouring defect", "Capture at the (0/-1) level of Li_Zn in wurtzite ZnO, alone and with a neighbouring defect"], "method": "Every value is calculated by DFT, and not measured, in our plane-wave PAW DFT code. Each is under its method's name: the screened hybrid HSE06; DD-r²SCAN, which is r²SCAN with a share of 1/ε∞ = 0.229 of unscreened exact exchange; the middle-range hybrid HISS; or plain r²SCAN, whose gap is too narrow. The cell has 140 sites, on r²SCAN's lattice, with one mean-value k-point and smooth cutoffs centred on 510 eV (HSE06 and HISS) and 540 eV (DD-r²SCAN and r²SCAN). Each charge's start came from a search of many sites, shapes and spins in r²SCAN and HSE06, on an earlier build. HSE06 relaxed those starts. To find two states that a downhill path joins, one charge's structure is then given the other charge and relaxed. Each method relaxed both states at those spins, and followed each along the line through the minima, with closed shells kept unpolarised. Lower electronic states were searched for at both minima's structures, and not at the other points. The points take a looser SCF tolerance than the default, which moved a test's energy by under 0.2 meV. Where the carrier leaves its orbital on the defect, the difference of the two curves is extended as a straight line. Levels have Kumagai and Oba's correction (Phys. Rev. B 89, 195205), and count from that method's own band edges. The ions beyond the cell are added, as a second vibration that a point charge displaces, to the relaxation energies, Huang–Rhys factors, light, barriers and cross-sections. Cross-sections follow Alkauskas, Yan and Van de Walle (Phys. Rev. B 90, 075202), on each method's anharmonic curves. All take HSE06's electron–phonon coupling with the bands within 26 meV of the edge, uncorrected for the cell's charge, and a point charge's Sommerfeld factor at HSE06's harmonic mean mass. That analysis is by our own code. There is no spin–orbit coupling, dispersion term, vibrational entropy or narrowing of the gap by vibrations.", "lab_check": {"result": "This kind missed most of the marks that were set before it was compared with measurements. Only its levels passed. The figures are HSE06's, mostly for Si, Ge and GaN, and no gate oxide or silicon nitride was checked.", "levels": "Passed in HSE06 and DD-r²SCAN, and missed in the other two. 55 of 57 were found, and missed by 0.13 eV on average (10% of the gap), and by up to 0.67. DD-r²SCAN's missed by 0.13, HISS's by 0.18 and r²SCAN's by 0.28. Differences within a host missed by 0.14 eV, which is 90% of their mean size, though those over 0.2 eV had the right sign in 93% of pairs. The only three in oxides (Ga₂O₃ and ZnO) were all about 0.4 eV too shallow (34 to 71% of their depth). HSE06's gaps of GaN and AlN are 8% too narrow, and the other hybrids' 5 to 16% too wide. Oxides' gaps may be further off.", "relaxation_energies": "Missed. 20 were too large by 0.17 eV on average (53% of the measured mean), as an offset and not a factor, and the other hybrids' were larger still. In GaN about 0.07 eV of that comes from how the measured ones are defined. Changes within a host were good to 28%, and those over 0.1 eV had the right sign in 96% of pairs. Ten phonon energies were 37% too low, largely as they leave out the ions beyond the cell.", "light": "Missed. All 16 energies were too low, by 0.45 eV on average (17%; DD-r²SCAN's missed by 12% and HISS's by 11%) and by up to 1.3 in ZnO, though changes over 0.2 eV within a host all had the right sign. Ten widths in GaN were within 11% on average, but their order was unreliable.", "cross_sections": "Missed badly. 30 of 44 got a value. The 16 that release under three times their relaxation energy were off by a median factor of 10, and by up to 10⁵. The other 14 were off by a median factor of about 6,000, and by up to 10¹⁰ or more, nearly all too low, as were all 7 at attractive centres.", "barriers": "Missed. The cross-sections' own had a value for only 11, which missed by 0.02 eV on average, or as much as their size. Of the 16 classical barriers on the curves, 8 were under 0.1 eV, and the rest were 0.12 to 2.3 eV. So a high barrier or a small cross-section here doesn't show that the real capture is slow."}, "known_error": "A random sample, of 69 levels of 25 defects, was repeated in HSE06 in a cell about twice as large, at one k-point. In gaps over 2 eV the levels moved by 0.3% of the gap on average, the relaxation energies by 1.5% of their mean and the barriers by 5% of theirs. In narrower gaps those were 1.3%, 7% and 27%, the last mostly in a few cases. Cross-sections typically moved under twofold, but at worst by over 10⁵ (in Ge). By the later, fuller set of those repeats, about one in nine distances between the minima, and one in seven Huang–Rhys factors, moved by 10% or more. Searching 26 crossings in all coordinates changed their barriers by about 20% of their mean, and lowered 5 by over 0.1 eV. In a small cell, VASP's HSE06 repeated 172 sums of the two relaxation energies to 0.3% of their mean in the wider gaps, and to 0.5% in the narrower. In one more it ended in another electronic state, and was 55% higher. A barrier that rests on an extended curve is rough. Searching 61 defects again, with three times the random moves, found a lower state at 7 of their 183 stable charges (4%).", "definitions": "Q is the mass-weighted distance along the straight line from the higher charge's minimum (x = 0) to the lower's (x = 1). A charge's relaxation energy is its energy at the other's structure above its own minimum. Its phonon energy is from the cell's curvature along Q about that minimum, and its Huang–Rhys factor counts the phonons in its relaxation. A barrier on the curves is the least classical energy at which the two states meet, with the carrier at its band's edge. Tunnelling or a crossing off the line can make a real activation energy far lower, and a repulsive centre's field adds to it. Marcus's is (released − λ)²/4λ, for the mean relaxation energy λ, where the two are within twofold. A capture is inverted if it releases more than the final charge's relaxation energy. Light's energies are vertical ones, between the level and that band's edge. They're given where they lie in the gap and both charges keep the carrier on the defect, and don't show that it glows. A width is at half height, for a Gaussian. It takes one vibration along the line for all those in the cell, and so is narrower than they would give wherever soft and stiff ones both take part. A cross-section is for direct capture by many phonons alone, into one final structure, and is the coefficient over √(3kT/m), with the density-of-states mass. It leaves out capture through excited or hydrogen-like states, other vibrations, Auger capture and light, so a real one can be far larger. The carrier is taken to be in its band, though many oxides trap holes by themselves. A host's atom between the sites, with an empty site beside it, has sometimes just swung aside by about 1 Å, with its bonds whole. A small v is a vacancy.", "band_gap_eV": {"HSE06": 2.54, "DD-r²SCAN": 3.35, "HISS": 3.46, "r²SCAN": 1.26}, "level_above_valence_band_eV": {"HSE06": 0.69, "DD-r²SCAN": 1.09, "HISS": 0.81, "r²SCAN": 0.44}, "distance_between_the_minima_u½Å": {"HSE06": 1.52, "DD-r²SCAN": 1.54, "HISS": 1.61, "r²SCAN": 1.42}, "longest_move_of_an_atom_Å": {"HSE06": 0.13, "DD-r²SCAN": 0.13, "HISS": 0.13, "r²SCAN": 0.11}, "part_of_each_relaxation_energy_from_ions_beyond_the_cell_eV": 0.21, "states": [{"charge": 0, "net_spin_μB": 2, "structure_in_HSE06": "One Cu lies on a 4-fold site of Zn, with 4 O at 1.85 to 1.92 Å. One Li lies on a 4-fold site of Zn, with 4 O at 1.93 to 2.17 Å. Those two atoms are 3.20 Å apart.", "relaxation_is_a_rough_one_from_an_extended_curve_in": "HSE06 and r²SCAN", "relaxation_energy_eV": {"HSE06": 0.68, "DD-r²SCAN": 0.75, "HISS": 0.81, "r²SCAN": 0.38}, "phonon_energy_meV": {"HSE06": 43, "DD-r²SCAN": 47, "HISS": 47, "r²SCAN": 29}, "Huang_Rhys_factor": {"HSE06": 14.0, "DD-r²SCAN": 15.0, "HISS": 16.0, "r²SCAN": 8.8}}, {"charge": -1, "net_spin_μB": 1, "structure_in_HSE06": "One Cu lies on a 4-fold site of Zn, with 4 O at 1.86 to 2.02 Å. One Li lies on a 4-fold site of Zn, with 4 O at 1.97 to 2.02 Å. Those two atoms are 3.13 Å apart.", "relaxation_energy_eV": {"HSE06": 0.75, "DD-r²SCAN": 0.83, "HISS": 0.89, "r²SCAN": 0.46}, "phonon_energy_meV": {"HSE06": 43, "DD-r²SCAN": 46, "HISS": 46, "r²SCAN": 32}, "Huang_Rhys_factor": {"HSE06": 15.0, "DD-r²SCAN": 17.0, "HISS": 18.0, "r²SCAN": 11.0}}], "electron_capture": {"reaction": "Cu_Zn–Li_Zn(0) + e⁻ → Cu_Zn–Li_Zn(-1)", "centre": "neutral", "energy_released_eV": {"HSE06": 1.85, "DD-r²SCAN": 2.26, "HISS": 2.65, "r²SCAN": 0.82}, "barrier_rests_on_an_extended_curve_in": "HISS", "barrier_on_the_curves_eV": {"r²SCAN": 0.06}, "Marcus's_barrier_eV": {"HSE06": 0.46, "DD-r²SCAN": 0.69, "HISS": 0.95, "r²SCAN": 0.1}, "emitted_light_eV": {"HSE06": 1.1, "DD-r²SCAN": 1.43, "HISS": 1.76, "r²SCAN": 0.36}, "its_width_at_0_K_eV": {"HSE06": 0.47, "DD-r²SCAN": 0.5, "HISS": 0.52}, "absorbed_light_that_frees_the_carrier_eV": {"DD-r²SCAN": 3.01, "HISS": 3.45}, "doubts_on_the_cross_section": "The coupling along the line is very weak, as it is where symmetry forbids it, so other vibrations, or a band just past the edge, may carry the capture.", "direct_multiphonon_cross_section_at_300_K_cm²": {"HSE06": 3.2e-24, "DD-r²SCAN": "under 1e-24", "HISS": "under 1e-24", "r²SCAN": 1.9e-21}, "in_HSE06": {"coupling_eV_per_u½Å": 0.0002, "coupling_taken_at": "Cu_Zn–Li_Zn(0)", "Sommerfeld_factor_at_300_K": 1.0, "coefficient_at_300_K_cm³_per_s": 7.6e-17, "cross_section_cm²": {"150 K": "under 1e-24", "450 K": 1.2e-23}, "its_activation_energy_near_300_K_eV": 0.07}}, "hole_capture": {"reaction": "Cu_Zn–Li_Zn(-1) + h⁺ → Cu_Zn–Li_Zn(0)", "centre": "attractive", "energy_released_eV": {"HSE06": 0.69, "DD-r²SCAN": 1.09, "HISS": 0.81, "r²SCAN": 0.44}, "barrier_rests_on_an_extended_curve_in": "HSE06, DD-r²SCAN and r²SCAN", "barrier_on_the_curves_eV": {"HSE06": 0.0, "DD-r²SCAN": 0.05, "HISS": 0.0, "r²SCAN": 0.0}, "Marcus's_barrier_eV": {"HSE06": 0.0, "DD-r²SCAN": 0.03, "HISS": 0.0, "r²SCAN": 0.0}, "emitted_light_eV": {"DD-r²SCAN": 0.34}, "absorbed_light_that_frees_the_carrier_eV": {"HSE06": 1.44, "DD-r²SCAN": 1.92, "HISS": 1.7, "r²SCAN": 0.9}, "doubts_on_the_cross_section": "A value over 2.5e-14 cm² passes what s-wave scattering allows at 300 K, so it only shows that the capture is very fast.", "direct_multiphonon_cross_section_at_300_K_cm²": {"HSE06": 3.7e-13, "DD-r²SCAN": 1.4e-13, "HISS": 3.9e-13, "r²SCAN": 4.3e-13}, "its_range_among_the_hybrids_in_decades": 0.4, "in_HSE06": {"coupling_eV_per_u½Å": 0.055, "coupling_taken_at": "Cu_Zn–Li_Zn(0)", "Sommerfeld_factor_at_300_K": 15.0, "coefficient_at_300_K_cm³_per_s": 3.3e-06, "cross_section_cm²": {"150 K": 8.1e-13, "450 K": 2.2e-13}, "its_activation_energy_near_300_K_eV": -0.03}}, "agreement_between_methods": {"the_level_lies": {"in the gap's lower half": "HSE06, DD-r²SCAN, HISS and r²SCAN"}, "the_lower_barrier_on_the_curves_is": {"the hole's": "HSE06, DD-r²SCAN, HISS and r²SCAN"}, "the_electron's_capture_is": {"inverted": "HSE06, DD-r²SCAN, HISS and r²SCAN"}, "the_hole's_capture_is": {"inverted": "HSE06, DD-r²SCAN, HISS and r²SCAN"}, "range_of_λ_among_the_hybrids_as_percent_of_its_mean": 17}, "atoms_in_HSE06": {"orbital_that_takes_the_carrier": "By Löwdin's projections at x = 0.5 and one k-point, which can make like atoms differ, it has 48% on Cu1 (mostly d), 17% on O2 (mostly p) and 16% on O3 (mostly p), and 2% on the half of the atoms that is furthest from the defect.", "bonds_and_near_distances_that_change_most_Å_from_0_to_-1": ["O2–O3 3.03 → 3.27", "O1–O3 2.98 → 3.15", "O1–O2 2.99 → 3.15", "O1–Li1 2.174 → 2.020", "O2–Cu1 1.891 → 2.017", "O3–Cu1 1.892 → 2.014", "Zn2–O2 2.040 → 1.959", "O4–Cu1 1.921 → 2.001", "O3–Zn1 2.039 → 1.960"], "columns": "atom | place at x = 0, in Å from the defect's middle | move to x = 1, in Å | moments at x = 0 and 1, in μB | Bader charges likewise", "nearest_atoms": ["Cu1 | 0.00 -0.94 -1.30 | 0.00 -0.03 0.04 | 1.02 0.79 | 1.39 1.22", "Li1 | 0.00 0.94 1.30 | 0.00 -0.06 -0.02 | 0.00 0.00 | 0.89 0.89", "O1 | 0.00 -1.10 0.54 | 0.00 0.07 0.06 | 0.30 0.11 | -1.17 -1.28", "O2 | -1.51 -1.89 -1.91 | -0.12 -0.04 -0.03 | 0.22 0.03 | -1.19 -1.30", "O3 | 1.51 -1.90 -1.90 | 0.12 -0.03 -0.03 | 0.22 0.03 | -1.19 -1.30", "O4 | -0.01 0.85 -1.99 | 0.01 0.04 0.01 | 0.09 0.02 | -1.28 -1.30", "O5 | 1.61 1.80 0.65 | 0.01 0.01 0.01 | 0.00 0.00 | -1.34 -1.34", "O6 | -1.61 1.80 0.65 | -0.01 0.01 0.01 | 0.00 0.00 | -1.34 -1.34", "O7 | 0.00 0.86 3.24 | 0.00 0.00 0.01 | 0.01 0.00 | -1.34 -1.34", "Zn1 | 3.23 -0.97 -1.30 | 0.00 -0.01 -0.01 | 0.01 0.00 | 1.31 1.30", "Zn2 | -3.23 -0.97 -1.30 | 0.00 -0.02 -0.01 | 0.01 0.00 | 1.31 1.30"]}, "curves_in_HSE06": {"columns": "x | Q in u½Å | the cell's energy in eV above its own minimum, of Cu_Zn–Li_Zn(0) | of Cu_Zn–Li_Zn(-1). Brackets mark a point that the curve leaves out, as one charge's electrons are changing their state there or before it, and a dash one that wasn't obtained.", "points": ["-2.01 | -3.06 | 2.626 | –", "-1.52 | -2.31 | 1.422 | (3.705)", "-1.03 | -1.57 | 0.620 | 2.355", "-0.53 | -0.80 | 0.155 | 1.297", "0.00 | 0.00 | 0.000 | 0.540", "0.25 | 0.38 | 0.032 | 0.301", "0.50 | 0.76 | 0.123 | 0.132", "0.75 | 1.14 | 0.267 | 0.033", "1.00 | 1.52 | (0.403) | 0.000", "1.52 | 2.30 | (0.623) | 0.136", "2.09 | 3.17 | (1.080) | 0.595", "2.67 | 4.06 | – | 1.397", "3.29 | 5.00 | – | 2.599"]}, "host_crystal": {"primitive_cell_Å": ["3.2354 0.0000 0.0000", "-1.6177 2.8020 0.0000", "0.0000 0.0000 5.2115"], "supercell_matrix": [[2, 4, -1], [1, -3, -1], [-4, -3, -1]], "nearest_image_Å": 12.4, "means_over_directions_in_r²SCAN": {"optical_permittivity": 4.36, "static_permittivity": 9.08, "mean_longitudinal_optical_phonon_meV": 70}, "masses_of_one_band_and_valley_in_HSE06": {"electron": {"density_of_states": 0.25, "harmonic_mean": 0.25}, "hole": {"density_of_states": 1.7, "harmonic_mean": 0.7}}}, "notes_on_the_results": {"notes_with_values_in_HSE06_unless_they_name_another_method": ["In HISS a second electron changes its orbital between the two states, so a real capture probably passes through an excited state."]}, "run_times": ["HSE06 relaxation and search for lower electronic states in our DFT code, 3 runs (140 atoms): 36 to 58 s each on one H100.", "HSE06 in our DFT code: both charges' relaxations, the points of both curves, and the searches for lower electronic states (140 atoms): 279 s on one H100.", "HSE06 relaxation of the perfect supercell, and band edges in the primitive cell, in our DFT code (140 atoms): 13 s on one H200.", "HSE06 electron–phonon couplings with the band edges in our DFT code (140 atoms): 174 s on one H100.", "DD-r²SCAN in our DFT code: both charges' relaxations, the points of both curves, and the searches for lower electronic states (140 atoms): 361 s on one H100.", "DD-r²SCAN relaxation of the perfect supercell, and band edges in the primitive cell, in our DFT code (140 atoms): 17 s on one H200.", "HISS in our DFT code: both charges' relaxations, the points of both curves, and the searches for lower electronic states (140 atoms): 329 s on one H100.", "HISS relaxation of the perfect supercell, and band edges in the primitive cell, in our DFT code (140 atoms): 26 s on one H200.", "r²SCAN in our DFT code: both charges' relaxations, the points of both curves, and the searches for lower electronic states (140 atoms): 1,374 s on 32 vCPUs (AMD EPYC 9755).", "r²SCAN relaxation of the perfect supercell, and band edges in the primitive cell, in our DFT code (140 atoms): 12 s on 32 vCPUs (AMD EPYC)."]}